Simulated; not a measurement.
{"series": "Guests making the same hops into vacancies of amorphous Ta₅₀C₂₅N₂₅, in which only the guest changes", "guest": "Li", "host": "amorphous Ta₅₀C₂₅N₂₅", "what": "One Li atom on a site of Ta, hopping into a vacancy of that site's element beside it. A real glass needn't diffuse by vacancies, which can close up, above all when it's warm.", "method": "Plane-wave PAW DFT in our DFT code, in neutral cells at the host's own lattice, with a Gaussian smearing of 0.1 eV and no vibrational terms. r²SCAN relaxed the atoms to about 0.025 eV/Å, and ran climbing-image elastic bands to 0.06, at the one k-point (¼, ¼, ¼) and without the program's default test that a top has only one unstable direction. Its energies are single points with a search for lower electronic states, on a shifted 2×2×2 mesh, with a smooth cutoff centred on 510 eV, and are extrapolated to no smearing. PBEsol and RPBE have the same structures, scaled to the host's volume in that functional, with no relaxation or search of their own, so a very low barrier can come out negative. They start from r²SCAN's state, or for a foreign guest from V to Ni afresh, with a moment on it.", "search": "The learned potential PET-MAD-S 1.6 tried 24 random vacancies, each with up to three of its nearest like atoms. 22 stayed open at both ends of a hop with a barrier, and each took its easiest such hop. r²SCAN ran 12 of them for the host's own atom, and these are among those that it confirmed. So they aren't a fair sample of all its sites, and probably favour that atom over a guest. A guest starts from that atom's band. The potential also relaxed three bowed paths for it, and r²SCAN ran the lowest that went another way, if that was about as low. Other neighbours' hops, and the vacancy's way back round the guest, weren't tried.", "definitions": "The substitution energy is that of exchanging a host atom for the guest, with both elements as reservoirs. It and the binding count from any lower state to which the host relaxed once its atom was put back (host_settled_by_eV). A vacancy's formation energy is against its own element too. The binding is positive where the guest makes the vacancy cheaper to form. The barrier is the path's top over its start. The activation over the host's own atom is the guest's barrier, less that atom's on the same hop and less the binding. An element's reference is its crystal, relaxed in each functional: body-centred cubic Li; body-centred cubic Ta. A rate is (kT/h) exp(−barrier/kT), with that prefactor assumed, for a guest that is already at the start. It ignores the hop back, and so is no rate of diffusion. Neighbours lie within 0.45 Å of the sum of the two covalent radii. Charges and volumes are Bader's, and are null where the program warned of unstable basins at or beside the guest, and for Be, whose charges proved erratic. Moments are Hirshfeld's, and in a host that is otherwise no magnet a small one on the cell alone may be an artefact. atoms_near lists those within 3.6 Å of the guest, by their x, y and z from it in Å. band is at the one k-point, and gives each image's distance of the guest from its start in Å, and its energy in eV. Of the other bands, an unfinished one was usually stopped as too high, so its top is no saddle, and one to no well ends under 0.05 eV below its top. band's_warnings are the program's own codes. estimated_change_at_a_relaxed_volume_eV comes from the pressures and the bulk modulus, and isn't included in any value.", "lab_check": "This sort of host hasn't been checked. In metallic glasses, changes between guests in the main method's mean activation over the host's own atom missed those in measured activation energies of diffusion by 105% of their size.", "known_errors": "Sites differ, and one guest's barriers in one host scatter by a median 60% of their mean. A missed path leaves a barrier too high. Twice as many bowed paths from another seed moved 48 barriers by a mean of 0.000 eV (0.0% of their mean size). Going from the one k-point to the mesh moved 1309 barriers of voids and vacancies by a mean of 0.05 eV (5% of their mean size), and a 3×3×3 mesh then moved 16 voids' barriers by a mean of 0.02 eV (1% of their mean size). VASP's r²SCAN, on the same structures, differed from 23 barriers by a mean of 0.005 eV (0.5% of their mean size). The test of a top's order left 13 voids' barriers unchanged, 12 of them in metallic glasses. Three more, in trial cells of nitrides, gave no comparison, as the repeat found a lower start. No larger cell was tried.", "the_host": {"cells": "3 periodic cells with no surface, chosen from four or five for a low energy and no strong Bragg peak, though so small a cell can be partly ordered or demixed. Learned potentials quenched them from the melt (NEP89, under 1 GPa, at about 800 K/ps; PET-MAD-S 1.6 at about 400 K/ps), with springs to keep hot anions from pairing. The learned PET-MAD-S 1.6 annealed each briefly and kept whichever of 370 or more local disturbances, swaps of unlike atoms among them, lowered it, and r²SCAN relaxed it to about zero stress. Such a glass can still settle further, and a deposited film can be more porous, less pure or crystalline.", "atoms_in_a_cell": {"C": 28, "N": 28, "Ta": 56}, "in_r²SCAN_without_spin": {"density_g_cm3": 13.26, "one_cell's_rough_bulk_modulus_GPa": 240, "states_at_the_Fermi_level_per_eV_and_atom": 0.29, "mean_Bader_charges_e": {"C": -1.75, "N": -1.7, "Ta": 1.73}}}, "over_the_hops": {"on_Ta_sites": {"substitution_energy_eV": {"count": 4, "mean": {"r²SCAN": 0.63, "PBEsol": 0.9, "RPBE": 0.58}, "r²SCAN's_range": [0.47, 0.82], "r²SCAN's_standard_error": 0.07, "methods'_agreement_beyond_0.05_eV": {"on_each_member's_sign": {"agree": 4, "disagree": 0}, "on_each_pair's_order": {"agree": 3, "disagree": 0, "too_close_to_tell": 3}}}, "binding_to_the_vacancy_eV": null, "barrier_eV": null, "activation_over_the_host's_own_atom_eV": null}}, "hops": [{"hop": 1, "cell": 1, "between_sites_of": "Ta", "no_barrier": "From both sites the guest relaxed to within 1 Å of one place, so it makes no hop between them.", "no_binding": "The guest's places with and without the vacancy are 2.8 Å apart, so the difference between two sites would count as binding.", "doubts": ["At the start, the guest lies over 1 Å from its place in the hop of the host's own atom."], "substitution_energy_eV": {"r²SCAN": 0.47, "PBEsol": 0.74, "RPBE": 0.51}, "barrier_of_the_host's_own_atom_eV": {"r²SCAN": 1.54, "PBEsol": 1.58, "RPBE": 1.54}, "vacancy's_formation_energy_with_no_guest_eV": {"r²SCAN": 2.7, "PBEsol": 3.16, "RPBE": 2.43}, "in_r²SCAN": {"with_no_vacancy": {"distance_from_the_site_Å": 0.0, "neighbours": {"C": {"count": 3, "shortest_Å": 2.0, "mean_Å": 2.12}, "Ta": {"count": 10, "shortest_Å": 2.74, "mean_Å": 3.06}}, "charge_e": 0.84, "volume_Å³": 2.9, "moment_μB": 0.0}, "at_the_start": {"neighbours": {"C": {"count": 2, "shortest_Å": 2.21, "mean_Å": 2.32}, "N": {"count": 2, "shortest_Å": 2.05, "mean_Å": 2.19}, "Ta": {"count": 6, "shortest_Å": 3.02, "mean_Å": 3.22}}, "charge_e": 0.89, "volume_Å³": 3.5, "moment_μB": 0.0, "atoms_near": "N 1.36 -1.29 -0.83; C -0.96 1.06 -1.67; N 1.34 1.85 0.40; C -1.63 1.06 1.46; Ta -0.07 2.51 1.67; C -2.20 -1.99 -0.60; Ta -2.31 -0.39 -1.96; Ta 0.15 2.86 -1.44; Ta 1.77 -2.75 0.46; Ta -2.46 2.24 -0.45; Ta 2.44 0.83 2.20; Ta 0.19 0.40 -3.43; N 1.63 1.84 -2.50; Ta -0.75 -0.10 3.42; Ta 3.44 -0.56 -0.61; C 3.05 -1.22 1.34"}}}, {"hop": 2, "cell": 2, "between_sites_of": "Ta", "no_barrier": "From both sites the guest relaxed to within 1 Å of one place, so it makes no hop between them.", "no_binding": "The guest's places with and without the vacancy are 2.5 Å apart, so the difference between two sites would count as binding.", "doubts": ["At the start, the guest lies over 1 Å from its place in the hop of the host's own atom."], "substitution_energy_eV": {"r²SCAN": 0.59, "PBEsol": 0.95, "RPBE": 0.52}, "barrier_of_the_host's_own_atom_eV": {"r²SCAN": 1.11, "PBEsol": 1.12, "RPBE": 0.91}, "vacancy's_formation_energy_with_no_guest_eV": {"r²SCAN": 2.4, "PBEsol": 2.93, "RPBE": 2.15}, "in_r²SCAN": {"with_no_vacancy": {"distance_from_the_site_Å": 0.3, "neighbours": {"C": {"count": 1, "shortest_Å": 2.27, "mean_Å": 2.27}, "N": {"count": 2, "shortest_Å": 2.02, "mean_Å": 2.03}, "Ta": {"count": 9, "shortest_Å": 2.65, "mean_Å": 3.07}}, "charge_e": 0.87, "volume_Å³": 3.0, "moment_μB": 0.0}, "at_the_start": {"neighbours": {"C": {"count": 3, "shortest_Å": 2.35, "mean_Å": 2.39}, "Ta": {"count": 7, "shortest_Å": 3.15, "mean_Å": 3.32}}, "charge_e": 0.91, "volume_Å³": 3.9, "moment_μB": 0.0, "atoms_near": "C -0.78 -1.67 -1.46; C 1.81 0.16 -1.56; C -1.61 1.27 -1.30; C 1.49 -1.95 1.02; C -1.31 1.25 1.94; C -0.71 2.41 -1.45; Ta 0.37 -3.10 -0.42; Ta 0.71 -1.13 -2.89; Ta -1.87 2.74 0.48; Ta -2.05 -0.41 -2.65; Ta -0.36 0.15 3.37; Ta 1.19 1.91 -2.55; Ta 3.05 -1.47 -0.41; C -1.45 -2.94 1.08; Ta -0.01 -2.58 2.48"}}}, {"hop": 3, "cell": 2, "between_sites_of": "Ta", "no_barrier": "From both sites the guest relaxed to within 1 Å of one place, so it makes no hop between them.", "no_binding": "The guest's places with and without the vacancy are 1.0 Å apart, so the difference between two sites might count as binding.", "substitution_energy_eV": {"r²SCAN": 0.82, "PBEsol": 1.04, "RPBE": 0.77}, "barrier_of_the_host's_own_atom_eV": {"r²SCAN": 0.99, "PBEsol": 0.83, "RPBE": 0.94}, "vacancy's_formation_energy_with_no_guest_eV": {"r²SCAN": 2.45, "PBEsol": 3.0, "RPBE": 2.22}, "in_r²SCAN": {"with_no_vacancy": {"distance_from_the_site_Å": 0.1, "neighbours": {"C": {"count": 2, "shortest_Å": 2.05, "mean_Å": 2.16}, "N": {"count": 1, "shortest_Å": 2.0, "mean_Å": 2.0}, "Ta": {"count": 9, "shortest_Å": 2.78, "mean_Å": 3.0}}, "charge_e": 0.86, "volume_Å³": 3.0, "moment_μB": 0.0}, "at_the_start": {"neighbours": {"C": {"count": 3, "shortest_Å": 2.12, "mean_Å": 2.28}, "N": {"count": 1, "shortest_Å": 2.01, "mean_Å": 2.01}, "Ta": {"count": 6, "shortest_Å": 2.82, "mean_Å": 3.07}}, "charge_e": 0.88, "volume_Å³": 3.3, "moment_μB": 0.0, "atoms_near": "N 1.38 -0.29 1.43; C -1.41 -0.32 1.56; C -1.23 -1.08 -1.52; C 1.82 -0.10 -1.68; Ta 2.71 0.78 0.05; Ta -2.55 -1.26 0.05; C -1.02 2.78 -0.75; Ta -1.86 1.32 -2.06; Ta 0.96 1.74 -2.44; Ta -0.07 -1.36 2.91; Ta 0.64 -1.34 -2.96; C 1.99 2.32 1.59; C -2.81 -0.03 2.01; N -3.37 0.64 -0.61; Ta -1.44 1.23 3.02; Ta 2.80 -1.98 -0.95; C 1.12 -2.99 -1.60"}}}, {"hop": 4, "cell": 3, "between_sites_of": "Ta", "no_barrier": "The guest hardly rests at its start, as its path rises by under 0.05 eV, on the band or in the single points.", "no_binding": "The pair falls from its start with hardly any barrier, so that is no resting place.", "substitution_energy_eV": {"r²SCAN": 0.63, "PBEsol": 0.88, "RPBE": 0.51}, "barrier_of_the_host's_own_atom_eV": {"r²SCAN": 1.76, "PBEsol": 1.78, "RPBE": 1.61}, "vacancy's_formation_energy_with_no_guest_eV": {"PBEsol": 3.62, "RPBE": 2.88}, "in_r²SCAN": {"with_no_vacancy": {"distance_from_the_site_Å": 0.3, "neighbours": {"N": {"count": 4, "shortest_Å": 2.02, "mean_Å": 2.05}, "Ta": {"count": 7, "shortest_Å": 2.72, "mean_Å": 2.98}}, "charge_e": 0.87, "volume_Å³": 2.9, "moment_μB": 0.0}, "at_the_start": {"neighbours": {"C": {"count": 1, "shortest_Å": 2.42, "mean_Å": 2.42}, "N": {"count": 3, "shortest_Å": 1.95, "mean_Å": 2.06}, "Ta": {"count": 5, "shortest_Å": 2.75, "mean_Å": 3.03}}, "charge_e": 0.88, "volume_Å³": 3.1, "moment_μB": 0.0, "atoms_near": "N 1.66 -0.26 0.99; N -1.06 -1.61 0.39; N -0.28 1.66 -1.50; C -1.43 1.33 1.43; N 1.31 -1.41 -1.61; Ta -0.49 2.69 0.30; Ta -0.42 -2.56 -1.31; N -2.04 -0.92 -2.02; Ta 3.07 -0.28 -0.41; Ta -2.95 -1.08 0.00; Ta 1.70 -2.15 1.75; Ta -0.99 0.66 -3.30; Ta 1.60 2.41 -2.08"}}}], "run_times": ["r²SCAN relaxations and elastic bands in our DFT code, for a hop into a vacancy, 4 runs (111 atoms): 32 to 45 s each on one H200.", "searches for lower electronic states, and single points in r²SCAN, PBEsol and RPBE, in our DFT code, 6 runs (111 to 112 atoms): 37 to 116 s each on one H200.", "a search for paths on the learned potential PET-MAD-S 1.6, 4 runs (111 atoms): 84 to 1,152 s each on 4 vCPUs (AMD EPYC).", "r²SCAN relaxations and elastic bands in our DFT code, for a hop into a vacancy, 4 runs (111 atoms): 19 to 39 s each on one H100.", "searches for lower electronic states, and single points in r²SCAN, PBEsol and RPBE, in our DFT code, 9 runs (111 to 112 atoms): 38 to 116 s each on one H100.", "r²SCAN relaxations in our DFT code, of a guest on the host's site, 4 runs (112 atoms): 370 to 895 s each on 8 vCPUs (AMD EPYC, Intel Xeon).", "r²SCAN relaxation of an element's crystal in our DFT code, 2 runs (1 atoms): 8 to 11 s each on 8 vCPUs (AMD EPYC).", "PBEsol relaxation of an element's crystal in our DFT code, 2 runs (1 atoms): 7 to 8 s each on 8 vCPUs (AMD EPYC).", "RPBE relaxation of an element's crystal in our DFT code, 2 runs (1 atoms): 6 to 9 s each on 8 vCPUs (AMD EPYC)."]}